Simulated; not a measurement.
{"formula": "LuPdAl", "space_group": "P-62m", "property": "Bader charges", "method": {"name": "r²SCAN, with Bader's analysis of the density", "program": "our DFT code", "known_error": "In our tests on over 100 crystals, our DFT code's and VASP's mean charges of an element differed by 0.01 e in the median, and by about 0.3 e at most, in perchlorates, where our DFT code's match a calculation with all the electrons."}, "notes": ["Sites are numbered by element in the order of the structure's list, and are given only where an element's atoms differ by 0.05 e or more.", "A Bader charge is not an oxidation state: in a salt it's usually smaller, and in an alloy it also counts how the atoms share the space.", "Our own script averages the atoms' charges, and gives any maximum of the density on a bond between two like atoms of a non-metal or metalloid to those atoms.", "Electrons between the atoms, as in an electride, count as an atom's unless the density has a maximum there."], "caution": "The crystal's structure or ground state is in some doubt; see the notes after the results.", "structure": {"cell": {"a": 7.106, "c": 3.89}, "sites": [["Lu", "3f", 0.4146, 0, 0], ["Pd", "1a", 0, 0, 0], ["Pd", "2d", "1/3", "2/3", 0.5], ["Al", "3g", 0.7575, 0, 0.5]], "relaxed_in": "r²SCAN", "starting_structure": "a calculated one from the Materials Project"}, "values": {"mean_charges_e": {"Lu": 1.61, "Pd": -2.45, "Al": 0.84}, "charges_of_unlike_sites_e": {"Pd1": -3.03, "Pd2": -2.17}, "mean_basin_volumes_Å3": {"Lu": 14.9, "Pd": 28.5, "Al": 13.3}}, "ground_state": {"method": "r²SCAN", "program": "our DFT code", "energy_above_hull_meV_per_atom": 16, "magnetic_order": "none"}, "notes_on_the_results": {"notes": ["The remaining notes are on the crystal's structure and ground state.", "The crystal lies 16 meV per atom above another structure of this formula, one built by analogy with a form of TmPdAl, in space group Pnma."]}, "run_times": {"this_property": ["Our DFT code, r²SCAN single point with Bader charges (9 atoms, 637 k-points): 37 s on 4 vCPUs (AMD EPYC)."]}}